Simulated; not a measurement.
{"formula": "Ba3YTi2O8", "space_group": "P-1", "property": "Bader charges", "method": {"name": "r²SCAN+U (U = 1.4 eV on Ti), with Bader's analysis of the density", "program": "our DFT code", "known_error": "In our tests on over 100 crystals, our DFT code's and VASP's mean charges of an element differed by 0.01 e in the median, and by about 0.3 e at most, in perchlorates, where our DFT code's match a calculation with all the electrons."}, "notes": ["Sites are numbered by element in the order of the structure's list, and are given only where an element's atoms differ by 0.05 e or more.", "A Bader charge is not an oxidation state: in a salt it's usually smaller, and in an alloy it also counts how the atoms share the space.", "Our own script averages the atoms' charges, and gives any maximum of the density on a bond between two like atoms of a non-metal or metalloid to those atoms.", "The remaining notes are on the crystal's structure and ground state.", "r²SCAN+U can choose the wrong magnetic order, or give one to a crystal that really has none.", "A U can give moments to a compound with one d electron that really has none, as it does the metal SrVO₃, and VO₂, whose ions really pair."], "caution": "The crystal's structure or ground state is in some doubt; see the notes after the results.", "values": {"mean_charges_e": {"Ba": 1.54, "Y": 2.2, "Ti": 2.1, "O": -1.38}, "charges_of_unlike_sites_e": {"Ti1": 1.93, "Ti2": 2.27, "O1": -1.4, "O2": -1.4, "O3": -1.38, "O4": -1.39, "O5": -1.37, "O6": -1.32, "O7": -1.39, "O8": -1.37}, "mean_basin_volumes_Å3": {"Ba": 23.2, "Y": 11.9, "Ti": 9.4, "O": 14.5}}, "structure": {"cell": {"a": 5.852, "b": 9.111, "c": 9.333, "alpha": 68.36, "beta": 72.28, "gamma": 73.33}, "sites": [["Ba", "1a", 0, 0, 0], ["Ba", "1h", 0.5, 0.5, 0.5], ["Ba", "2i", 0.1549, 0.1749, 0.5081], ["Ba", "2i", 0.3357, 0.3325, 0.9929], ["Y", "2i", 0.2465, 0.752, 0.7544], ["Ti", "2i", 0.0993, 0.581, 0.2364], ["Ti", "2i", 0.409, 0.9083, 0.275], ["O", "2i", 0.0844, 0.5827, 0.7063], ["O", "2i", 0.1108, 0.0695, 0.2338], ["O", "2i", 0.1446, 0.6508, 0.011], ["O", "2i", 0.242, 0.753, 0.2531], ["O", "2i", 0.2822, 0.2327, 0.7654], ["O", "2i", 0.3469, 0.8602, 0.4883], ["O", "2i", 0.3928, 0.4247, 0.2691], ["O", "2i", 0.4275, 0.9156, 0.7963]], "relaxed_in": "r²SCAN+U (U = 1.4 eV on Ti)", "starting_structure": "a calculated one from the Alexandria database"}, "ground_state": {"method": "r²SCAN+U", "program": "our DFT code", "energy_above_hull_meV_per_atom": 40, "magnetic_order": "antiferromagnetic", "kind_of_order_is_decided_in_this_method": false}, "notes_on_the_results": {"notes": ["The remaining notes are on the crystal's structure and ground state.", "The crystal's relaxation began in space group P-3m1 with 14 atoms in the primitive cell, and didn't keep that symmetry.", "The lowest calculated mixture of competing phases rests on the fitted energy of Ti, with which that metal's compounds are usually off by 0.1 eV for each of its atoms, and seldom by over 0.3. Alloys and other metal-rich compounds of Ti are left out in r²SCAN+U, and one of them might lower the mixture.", "The magnetic order is undecided, since the states that were compared may fill their orbitals differently."]}, "run_times": {"this_property": ["Our DFT code, r²SCAN+U single point with Bader charges, with its SCF unconverged (56 atoms, 48 k-points, spin-polarised): 4.9 min on 16 vCPUs (AMD EPYC).", "Our DFT code, r²SCAN+U single point with Bader charges (56 atoms, 48 k-points, spin-polarised): 8.6 min on 32 vCPUs (Intel Xeon).", "Together these used 5.9 vCPU-hours."]}}